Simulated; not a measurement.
{"formula": "TaNb2Rh", "space_group": "Ama2", "property": "electric field gradients and quadrupole couplings", "method": {"name": "r²SCAN", "program": "dft", "known_error": "In our tests on 74 crystals, 83 quadrupole couplings of various elements lay typically 10% from the measured ones, and within 25% four times in five, though small ones can be far off."}, "notes": ["The gradients are for atoms at rest. Vzz is the tensor's principal value of largest size. A coupling is the size of eQVzz/h, for the isotope's tabulated quadrupole moment Q (Stone, IAEA, INDC(NDS)-0833, 2021). A site's number counts its element's sites in the structure's order.", "Spin–orbit coupling is left out, which can move the gradients at and beside Ta. In our tests it moved some heavy elements' by next to nothing, and Bi's in Bi₂Se₃ by over half."], "caution": "Some of these results are doubtful; see the notes after them.", "structure": {"cell": {"a": 5.124, "b": 7.293, "c": 7.291}, "sites": [["Ta", "4b", 0.25, 0.1245, 0], ["Nb", "4a", 0, 0, 0.3745], ["Nb", "4b", 0.25, 0.375, 0.2504], ["Rh", "4b", 0.25, 0.252, 0.6249]], "relaxed_in": "r²SCAN", "starting_structure": "a calculated one from the Open Quantum Materials Database"}, "values": {"sites": {"Ta": {"Vzz_1e21_V_per_m2": 19.4, "asymmetry": 0.16, "isotope": "181Ta", "quadrupole_coupling_size_MHz": 1485, "highest_NQR_line_MHz": 317}, "Nb1": {"Vzz_1e21_V_per_m2": 10.4, "asymmetry": 0.0, "Vzz_axis": "along a (towards a neighbouring Nb)", "isotope": "93Nb", "quadrupole_coupling_size_MHz": 80.5, "highest_NQR_line_MHz": 13.4}, "Nb2": {"Vzz_1e21_V_per_m2": 8.65, "asymmetry": 0.15, "Vzz_axis": "towards a neighbouring Ta", "isotope": "93Nb", "quadrupole_coupling_size_MHz": 67.0, "highest_NQR_line_MHz": 11.1}, "Rh": {"Vzz_1e21_V_per_m2": 0.84, "asymmetry": 0.3}}}, "ground_state": {"method": "r²SCAN", "program": "dft", "energy_above_hull_meV_per_atom": 0, "magnetic_order": "none"}, "notes_on_the_results": {"notes": ["By Löwdin's projections, Nb1's d orbitals hold 4.31 electrons, and dxy + dx²−y² − (dxz + dyz)/2 − dz² is −0.40, with z along the axis of Vzz; Nb2's d orbitals hold 4.33 electrons, and dxy + dx²−y² − (dxz + dyz)/2 − dz² is −0.44, with z along the axis of Vzz. These counts move charge from anions to cations, so they compare only between sites with like neighbours, and to about 0.03 electron. A positive imbalance makes Vzz more positive, but uneven p orbitals, which aren't counted, often outweigh it.", "At Ta and Rh, a coarser mesh of k-points may change the gradient by up to a quarter, or by 0.04 × 10²¹ V/m² where it is small."]}, "run_times": {"this_property": ["r²SCAN single point with electric field gradients, 2 runs (8 atoms): 18 s (1,372 k-points) and 33 s (2,816 k-points) on 16 vCPUs (AMD EPYC).", "r²SCAN single point (8 atoms, 640 k-points): 49 s on 4 vCPUs (AMD EPYC).", "Together these used 17 vCPU-minutes."]}}